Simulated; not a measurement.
{"formula": "Zn2(O2)F4", "space_group": "C2/m", "property": "band gap and magnetic moments under pressure", "method": {"name": "r²SCAN+rVV10, from cells of slightly less and more volume with the shape and atoms relaxed, at 0 K", "program": "dft", "known_error": "In our tests of r²SCAN on nine mostly stiff crystals without moments, the gap's dE/d ln V was on average 1.0 eV from the measured one and its dE/dP 7 meV per GPa, though a soft crystal's error per GPa can be many times that, and those tests say nothing of a magnet's slopes."}, "notes": ["Its molecules, chains or layers are only weakly bound to one another, so the modulus, and any slope per GPa, is rough.", "The remaining notes are on the crystal's structure and ground state.", "Where the moments lie on non-metals, the gap in r²SCAN+rVV10 can be far narrower than a hybrid functional's.", "r²SCAN+rVV10 can choose the wrong magnetic order, or give one to a crystal that really has none."], "caution": "The crystal's structure or ground state is in some doubt; see the notes after the results.", "values": {"gap_slope_with_pressure_meV_per_GPa": 172, "gap_slope_with_log_volume_eV": -4.2, "least_direct_gap_slope_with_log_volume_eV": -2.33, "log_moment_slope_with_log_volume": -0.02, "hydrostatic_bulk_modulus_GPa": 24.5}, "structure": {"cell": {"a": 5.416, "b": 3.12, "c": 12.095, "beta": 99.32}, "sites": [["Zn", "4i", 0.1059, 0, 0.3313], ["O", "4i", 0.0048, 0, 0.9509], ["F", "4i", 0.1986, 0, 0.5891], ["F", "4i", 0.41, 0, 0.2509]], "relaxed_in": "r²SCAN+rVV10", "starting_structure": "a calculated one from the Alexandria database"}, "ground_state": {"method": "r²SCAN+rVV10", "program": "dft", "energy_above_hull_meV_per_atom": 71, "band_gap_eV": 2.82, "magnetic_order": "antiferromagnetic"}, "notes_on_the_results": {"notes": ["With 2% less and more volume (steps of 0.02 in ln V), and the shape and atoms relaxed, in the same magnetic order, the pressure changes by +0.54 and −0.44 GPa, which is a bulk modulus of 24.5 GPa. Each 1% of volume changes a by 0.08%, b by 0.06% and c by 0.81%, and the angles too.", "The r²SCAN+rVV10 gap changes by +91 meV when squeezed and by −77 meV when stretched, so dE/d ln V is −4.20 eV and dE/dP is 171.7 meV per GPa.", "The least direct gap changes by +51 meV when squeezed and by −43 meV when stretched, so its dE/d ln V is −2.33 eV and its dE/dP is 95.3 meV per GPa.", "The integral of the spin density's size, which is 0.25 μB per atom, changes by +0.04% when squeezed and by −0.02% when stretched, so d ln m/d ln V is −0.02.", "The remaining notes are on the crystal's structure and ground state.", "In its magnetic order, a distortion strains the crystal by up to 0.2% and shifts atoms by up to 0.08 Å, which is averaged out in the structure that is given."]}, "run_times": {"this_property": ["r²SCAN+rVV10 relaxation in a fixed cell, 11 runs (16 atoms, 216 k-points, spin-polarised): from 30 s (1 step) to 62 s (6 steps) on 16 vCPUs (Intel Xeon), summing to 8.4 min.", "r²SCAN+rVV10 single point with band energies, 3 runs (16 atoms, 216 k-points, bands at 66 k-points, spin-polarised): 28 to 35 s each on 16 vCPUs (Intel Xeon), summing to 95 s.", "Together these used 2.7 vCPU-hours."]}}